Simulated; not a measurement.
{"material": "amorphous SiO₂/largely crystalline HfO₂ with an oxide layer of 75% Tb and 25% Ca", "family": "dipole layers between amorphous silica and largely crystalline hafnia", "design": {"dopant": "Tb", "codopant": "Ca", "share": 25}, "added_cations_1e14_per_cm2": {"Ca": 1.81, "Tb": 5.44}, "method": "Learned potentials made this structure. NEP89 quenched the two films, and PET-MAD relaxed them, and then, with every mass set to 25 u, melted the middle of the stack at 5000 K, held it at 3200 K for 4.5 ps, cooled it to 1400 K in 9 ps and then to 100 K, and relaxed it. r²SCAN in our DFT code at 500 eV (PAW, Γ point, dipole correction) then relaxed it for up to 12 steps, towards 0.12 eV/Å. Atoms tagged 0 stayed where the potentials put them, and those tagged 2 moved as one body. The undoped stacks' and crystalline oxides' values were calculated beforehand in our DFT code, with the same PAW files. A threshold shift is the vacuum step of a blank, which is the same stack with a layer of HfO₂, less this stack's. The learned potential is poor for open 4f shells, so it melted Y in place of Tb, and only the DFT relaxation tells the two apart. There Tb is trivalent, with its 4f electrons held in the core, so their levels are left out of the gap.", "check_against_measurements": "This method missed its check: for six elements, differences between mean shifts were 0.32 V off, where 0.25 was allowed and predicting no change gives 0.44. That supports a large change's direction, and not its size. The other quantities are unchecked. No measured shift was compared for Ca. No measured shift was compared for Tb.", "limits": "There is no silicon channel, gate metal or fixed charge, and the layer was put at the interface by hand. The potentials have no explicit long-range electrostatics. PET-MAD's energies favour large dipoles more than r²SCAN's do, so it probably exaggerates differences between layers. The slab's free faces can set its gap. The melt's height is fixed by an assumed volume for each oxide, which the added thickness mostly repeats.", "note": "This is one small glass. Its step scatters from glass to glass by 0.6 to 1.2 V, depending on the layer, so only the mean of many is a prediction. A state's shares are as our DFT code divides it among the atoms, and another division would give other shares.", "caution": "Some of these results are doubtful; see the notes after them.", "zero_of_the_shifts": "The blank only adds HfO₂ to HfO₂, which should shift nothing, yet its vacuum step lies 0.26 ± 0.05 V from that of the stack with no layer, for an unknown cause. So the zero of these shifts is unsure by about that much, and those from the blank were mostly more negative than the measured ones.", "threshold_shift_of_all_cells_V": {"mean": -0.544, "standard_error": 0.074, "cells": 127, "mean_from_the_stack_with_no_layer": -0.282}, "r2SCAN": {"vacuum_step_hafnia_less_silica_eV": -0.072, "slab_gap_eV": 3.631, "highest_filled_state_shares": {"O": 0.95, "Si": 0.0, "Hf": 0.03, "Tb": 0.01, "Ca": 0.0}, "lowest_empty_state_shares": {"O": 0.62, "Si": 0.38, "Hf": 0.0, "Tb": 0.0, "Ca": 0.0}, "threshold_shift_V": -1.099, "largest_force_left_eV_per_angstrom": 0.073, "dopants": {"Ca": {"effective_coordination_number": 4.97, "oxygen_bond_angstrom": 2.333, "share_of_its_oxygens_on_Si": 0.22, "share_of_its_oxygens_on_Hf": 0.78}, "Tb": {"effective_coordination_number": 5.61, "oxygen_bond_angstrom": 2.301, "share_of_its_oxygens_on_Si": 0.41, "share_of_its_oxygens_on_Hf": 0.55}}, "Si_O_Si_bridges": 43, "oxygens_on_one_Si": 9, "O_O_bonds": 0}, "structure_from_the_learned_potentials": {"cell_angstrom": [10.5, 10.5, 29.0], "elements": "O O O O O Si Si O O O O O O O Si O O Si O O O Si Si Si Si O O Si O O O Si O Si O O O O O O O Si O O O Si O Si O O Si Si O O Si O Si O O Si Si O O O Si O Si O O Si O Si Hf Hf Hf Hf Hf O O O O Hf O O Hf O Hf Hf Hf O O O O Hf O Hf O O O O O O O O O O O O O O O Hf Hf O Hf O Hf O O O Hf O Hf O O O O Hf O Hf O Hf Hf Hf O O O O O O O O O Hf O O Tb O O Tb Ca O O O Ca O O Tb Tb O Tb Tb O", "tags": "1110111100111110000111101000101100000110110110000100000100101100011000012121212121222121221112221112222122112112122122121111221111112122122122111111111111111111111", "positions_angstrom": [[7.822, 7.333, 13.833], [2.291, 7.519, 10.51], [2.132, 4.817, 10.174], [6.349, 4.383, 5.863], [7.08, 9.051, 9.379], [6.92, 8.399, 13.037], [2.721, 6.041, 11.122], [2.238, 5.821, 12.601], [3.03, 7.819, 6.215], [0.044, 4.913, 8.593], [9.502, 0.219, 10.192], [7.165, 2.832, 12.994], [7.884, 9.385, 12.007], [6.611, 4.998, 11.695], [3.854, 2.406, 13.441], [4.617, 9.996, 6.384], [5.6, 1.878, 5.869], [1.66, 4.864, 8.65], [2.139, 3.711, 7.617], [6.193, 9.508, 13.931], [6.451, 6.551, 9.512], [6.214, 3.389, 11.83], [2.49, 8.808, 9.579], [7.954, 4.515, 6.127], [5.856, 6.275, 11.016], [3.749, 8.804, 8.564], [10.024, 2.492, 7.549], [2.183, 3.877, 5.996], [6.207, 2.746, 10.295], [4.959, 3.397, 7.942], [0.933, 2.623, 14.372], [10.073, 1.794, 10.745], [3.728, 3.622, 5.566], [8.817, 10.15, 6.263], [9.662, 0.844, 5.532], [1.021, 2.878, 5.401], [1.15, 9.013, 8.562], [4.691, 3.241, 12.322], [4.312, 5.94, 10.862], [2.187, 6.271, 8.054], [1.143, 1.723, 10.383], [2.648, 1.211, 10.844], [5.723, 0.973, 8.342], [9.503, 8.386, 9.975], [2.592, 10.105, 10.547], [6.803, 7.678, 8.414], [1.872, 5.429, 5.588], [10.202, 9.527, 9.046], [5.679, 7.827, 7.245], [2.893, 1.488, 12.42], [5.149, 3.364, 6.315], [10.038, 2.383, 5.921], [9.385, 9.998, 7.764], [8.171, 4.303, 7.743], [5.798, 0.552, 6.76], [3.732, 1.899, 9.851], [9.48, 3.697, 8.491], [8.848, 3.365, 5.381], [9.818, 1.983, 12.303], [4.233, 8.568, 7.05], [8.242, 9.296, 10.48], [9.289, 2.948, 9.923], [7.244, 10.468, 6.38], [8.555, 5.945, 5.611], [9.135, 7.288, 6.33], [8.0, 6.162, 16.333], [5.149, 2.284, 9.143], [8.223, 7.359, 7.689], [0.26, 7.228, 6.508], [1.817, 6.752, 6.543], [8.934, 8.699, 5.528], [9.986, 2.875, 13.707], [0.852, 1.294, 23.183], [5.243, 4.91, 19.601], [3.447, 3.044, 22.098], [10.234, 8.347, 19.348], [8.695, 6.544, 22.075], [4.182, 3.072, 19.866], [2.331, 4.792, 21.802], [2.23, 10.056, 15.931], [7.576, 4.795, 21.79], [1.969, 7.967, 16.099], [4.818, 3.048, 23.571], [7.26, 10.038, 23.608], [6.112, 1.292, 23.194], [8.889, 10.072, 19.908], [3.448, 6.546, 22.095], [7.991, 3.084, 17.782], [8.693, 10.044, 22.074], [2.004, 3.041, 23.619], [9.566, 4.306, 17.649], [0.74, 6.472, 19.163], [3.859, 7.978, 15.21], [6.112, 4.794, 23.191], [10.062, 3.043, 23.55], [0.857, 4.791, 23.185], [4.019, 0.887, 17.658], [9.14, 1.298, 17.778], [9.181, 10.103, 15.208], [4.857, 1.3, 21.613], [4.858, 8.294, 21.611], [7.261, 6.544, 23.606], [2.003, 6.544, 23.612], [3.605, 10.048, 19.934], [7.577, 8.293, 21.787], [10.104, 1.297, 21.593], [6.688, 1.731, 18.725], [3.343, 8.368, 17.86], [10.105, 8.298, 21.595], [6.99, 3.083, 16.07], [6.175, 6.741, 19.814], [6.114, 8.291, 23.19], [7.52, 6.634, 18.225], [7.26, 3.045, 23.608], [0.856, 8.295, 23.182], [3.687, 6.382, 19.937], [3.446, 10.047, 22.094], [4.816, 10.047, 23.566], [5.788, 7.531, 17.494], [2.002, 10.044, 23.615], [2.301, 10.178, 18.199], [8.848, 6.594, 19.872], [4.923, 1.176, 19.439], [6.052, 9.785, 19.309], [10.063, 6.545, 23.549], [4.816, 6.545, 23.571], [1.22, 1.34, 17.816], [4.757, 8.172, 19.37], [8.58, 8.425, 17.899], [4.608, 6.397, 16.247], [4.479, 4.876, 17.724], [10.091, 4.796, 19.498], [8.694, 3.044, 22.075], [10.473, 1.524, 19.45], [2.329, 1.296, 21.8], [10.105, 4.792, 21.597], [0.702, 8.744, 17.544], [2.332, 8.297, 21.801], [4.855, 4.798, 21.612], [0.915, 10.089, 19.707], [10.06, 10.05, 23.548], [7.576, 1.293, 21.796], [2.552, 5.941, 16.288], [7.633, 10.336, 18.212], [3.257, 3.49, 14.469], [0.998, 3.368, 19.537], [7.331, 0.988, 14.608], [5.496, 5.243, 15.02], [6.606, 0.015, 16.478], [9.1, 7.989, 15.548], [4.729, 3.105, 16.186], [6.032, 7.595, 11.927], [8.932, 2.991, 19.934], [4.768, 1.425, 14.421], [2.368, 5.074, 18.5], [9.772, 4.478, 13.654], [0.541, 7.196, 14.998], [1.514, 4.971, 14.373], [4.582, 10.016, 15.643], [7.024, 4.632, 18.684], [7.571, 4.851, 14.563], [0.254, 0.966, 15.859], [9.069, 2.223, 14.856]]}, "structure_after_r2SCAN": {"cell_angstrom": [10.5, 10.5, 29.0], "elements": "O O O O O Si Si O O O O O O O Si O O Si O O O Si Si Si Si O O Si O O O Si O Si O O O O O O O Si O O O Si O Si O O Si Si O O Si O Si O O Si Si O O O Si O Si O O Si O Si Hf Hf Hf Hf Hf O O O O Hf O O Hf O Hf Hf Hf O O O O Hf O Hf O O O O O O O O O O O O O O O Hf Hf O Hf O Hf O O O Hf O Hf O O O O Hf O Hf O Hf Hf Hf O O O O O O O O O Hf O O Tb O O Tb Ca O O O Ca O O Tb Tb O Tb Tb O", "tags": "1110111100111110000111101000101100000110110110000100000100101100011000012121212121222121221112221112222122112112122122121111221111112122122122111111111111111111111", "positions_angstrom": [[7.704, 7.294, 13.605], [2.29, 7.505, 10.486], [2.094, 4.787, 10.174], [6.349, 4.383, 5.863], [7.063, 9.056, 9.331], [6.793, 8.381, 12.871], [2.732, 6.021, 11.072], [2.308, 5.828, 12.562], [3.03, 7.819, 6.215], [0.044, 4.913, 8.593], [9.421, 0.215, 10.135], [7.081, 2.773, 12.827], [7.793, 9.41, 11.931], [6.545, 4.993, 11.647], [3.743, 2.421, 13.311], [4.617, 9.996, 6.384], [5.6, 1.878, 5.869], [1.66, 4.864, 8.65], [2.139, 3.711, 7.617], [6.006, 9.455, 13.733], [6.486, 6.498, 9.45], [6.111, 3.392, 11.738], [2.486, 8.798, 9.574], [7.954, 4.515, 6.127], [5.811, 6.248, 10.914], [3.749, 8.804, 8.564], [10.024, 2.492, 7.549], [2.183, 3.877, 5.996], [6.147, 2.742, 10.231], [4.959, 3.397, 7.942], [0.799, 2.588, 14.198], [9.995, 1.764, 10.682], [3.728, 3.622, 5.566], [8.817, 10.15, 6.263], [9.662, 0.844, 5.532], [1.021, 2.878, 5.401], [1.15, 9.013, 8.562], [4.58, 3.272, 12.201], [4.288, 5.881, 10.669], [2.187, 6.271, 8.054], [1.05, 1.683, 10.26], [2.558, 1.213, 10.744], [5.723, 0.973, 8.342], [9.489, 8.392, 9.97], [2.557, 10.101, 10.524], [6.803, 7.678, 8.414], [1.872, 5.429, 5.588], [10.202, 9.527, 9.046], [5.679, 7.827, 7.245], [2.756, 1.543, 12.298], [5.149, 3.364, 6.315], [10.038, 2.383, 5.921], [9.385, 9.998, 7.764], [8.171, 4.303, 7.743], [5.798, 0.552, 6.76], [3.654, 1.876, 9.749], [9.48, 3.697, 8.491], [8.848, 3.365, 5.381], [9.698, 1.862, 12.227], [4.233, 8.568, 7.05], [8.221, 9.317, 10.432], [9.229, 2.953, 9.904], [7.244, 10.468, 6.38], [8.555, 5.945, 5.611], [9.135, 7.288, 6.33], [7.895, 6.105, 16.056], [5.093, 2.265, 9.11], [8.223, 7.359, 7.689], [0.26, 7.228, 6.508], [1.817, 6.752, 6.543], [8.934, 8.699, 5.528], [9.845, 2.852, 13.565], [0.643, 1.223, 22.813], [5.09, 4.839, 19.249], [3.237, 2.973, 21.728], [10.052, 8.274, 18.996], [8.485, 6.473, 21.704], [3.987, 3.013, 19.477], [2.121, 4.722, 21.432], [2.067, 10.009, 15.612], [7.366, 4.724, 21.42], [1.811, 7.914, 15.76], [4.608, 2.977, 23.201], [7.05, 9.967, 23.238], [5.902, 1.221, 22.824], [8.708, 10.014, 19.572], [3.238, 6.475, 21.725], [7.85, 3.018, 17.429], [8.483, 9.973, 21.704], [1.794, 2.97, 23.249], [9.45, 4.196, 17.272], [0.557, 6.413, 18.788], [3.671, 7.898, 14.867], [5.902, 4.723, 22.821], [9.852, 2.972, 23.18], [0.647, 4.72, 22.815], [3.852, 0.835, 17.323], [8.979, 1.211, 17.454], [9.005, 10.071, 14.831], [4.647, 1.229, 21.242], [4.648, 8.223, 21.241], [7.051, 6.473, 23.236], [1.793, 6.473, 23.241], [3.407, 9.99, 19.575], [7.367, 8.222, 21.417], [9.894, 1.226, 21.223], [6.5, 1.692, 18.388], [3.154, 8.33, 17.507], [9.895, 8.227, 21.225], [6.768, 3.063, 15.775], [5.978, 6.684, 19.459], [5.904, 8.22, 22.82], [7.322, 6.601, 17.891], [7.05, 2.974, 23.238], [0.646, 8.224, 22.812], [3.502, 6.314, 19.562], [3.236, 9.976, 21.724], [4.606, 9.976, 23.196], [5.593, 7.488, 17.126], [1.792, 9.974, 23.245], [2.124, 10.124, 17.863], [8.664, 6.529, 19.51], [4.748, 1.11, 19.108], [5.856, 9.724, 18.984], [9.853, 6.474, 23.179], [4.607, 6.474, 23.201], [1.074, 1.303, 17.527], [4.555, 8.106, 19.021], [8.386, 8.381, 17.582], [4.435, 6.318, 15.891], [4.336, 4.819, 17.378], [9.907, 4.734, 19.13], [8.484, 2.974, 21.705], [10.291, 1.46, 19.123], [2.119, 1.225, 21.43], [9.895, 4.721, 21.227], [0.465, 8.707, 17.143], [2.122, 8.227, 21.431], [4.645, 4.728, 21.242], [0.728, 9.992, 19.354], [9.851, 9.979, 23.178], [7.366, 1.222, 21.426], [2.368, 5.899, 16.025], [7.448, 10.286, 17.922], [3.137, 3.455, 14.371], [0.81, 3.31, 19.228], [7.191, 0.957, 14.352], [5.367, 5.286, 14.621], [6.456, -0.026, 16.198], [9.005, 7.962, 15.306], [4.556, 2.909, 16.082], [5.898, 7.617, 11.746], [8.743, 2.926, 19.559], [4.66, 1.386, 14.201], [2.21, 4.973, 18.195], [9.658, 4.436, 13.379], [0.398, 7.116, 14.659], [1.35, 4.921, 14.21], [4.434, 9.916, 15.377], [6.886, 4.579, 18.341], [7.442, 4.825, 14.302], [0.097, 0.881, 15.585], [8.921, 2.263, 14.736]]}, "notes_on_the_results": {"known_limit": "Where our DFT code holds a lanthanide's 4f shell in the core, it uses pslibrary's PAW files with an added f projector. That projector was set by agreement with VASP, so a repeat in VASP isn't wholly independent. "}, "run_times": ["melt and quench of 2 cells with the learned potential PET-MAD, 64 runs (163 atoms): 2,043 to 5,479 s each on 4 vCPUs (AMD EPYC, Intel Xeon).", "r²SCAN relaxation in our DFT code, 127 runs (163 atoms): 131 to 1,026 s each on 16 vCPUs (AMD EPYC, Intel Xeon).", "HSE06 single point in our DFT code, 4 runs (163 atoms): 568 to 912 s each on 16 vCPUs (AMD EPYC, Intel Xeon)."]}